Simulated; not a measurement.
{"formula": "TiTaFe2", "space_group": "P4/mmm", "property": "relaxed structure and formation energy", "method": {"name": "r²SCAN", "program": "dft", "known_error": "On magnetic metals in our tests, it missed measured formation enthalpies by 0.08 eV per atom and volumes by 2% on average. Its competing phases and elements may have used any of our builds. Put on one zero, their energies agreed within 0.13 meV per atom in nine of ten, but about one magnetic run in fifty ended in another state."}, "notes": ["A learned potential took the relaxation's first steps, and DFT finished it. No distortion of lower symmetry was looked for, except any that an order of spins or orbitals brings, so the crystal may be unstable against one.", "The values with spin–orbit coupling rest on a further run, with no atom moved and the spins started along c. All the others leave it out.", "The hull is built from a list of measured and predicted phases of these elements, in the same method. Most of those were relaxed by a learned potential and then loosely by DFT, which in a few left the potential's cell as it was.", "In our tests the cohesive energies of 22 transition metals missed by 0.4 eV per atom on average, and a compound carries its elements' errors in proportion.", "The states at the Fermi level are averaged over about 0.1 eV.", "The formation energy is relative to ω-Ti (lower in r²SCAN than its usual form), bcc Ta and ferromagnetic bcc Fe.", "r²SCAN puts the magnetic metals Cr, Fe and Co too low in energy beside many of their compounds, so one that has been made can seem unstable, most of all where that element is among its competing phases. In our tests, the formation energies of CoSb, Co₂P, Zr₂Co, HfCo₂, FeGe, FeSi and Cr₃Si lay about 0.1 to 0.2 eV per atom above measured ones, but those of Pt's alloys with Cr or Fe (CrPt₃, FePt, FePt₃ and Fe₃Pt) lay about as far below.", "r²SCAN can give a metal moments that are too large, or that the real one lacks, and can choose the wrong order."], "values": {"formation_energy_eV_per_atom": -0.13, "energy_above_hull_meV_per_atom": 35, "cohesive_energy_eV_per_atom": 5.62, "band_gap_eV": 0.0, "states_at_fermi_level_per_eV_per_atom": 0.53, "unenhanced_sommerfeld_coefficient_mJ_per_K2_per_mol_of_atoms": 1.25, "density_g_per_cm3": 10.26, "volume_Å3_per_atom": 13.78, "magnetic_order": "ferrimagnetic", "kind_of_order_is_decided_in_this_method": true, "net_moment_μB_per_formula_unit": 1.05, "formation_energy_with_spin_orbit_eV_per_atom": -0.138, "band_gap_with_spin_orbit_eV": 0.0, "states_at_fermi_level_with_spin_orbit_per_eV_per_atom": 0.55, "dimensions_of_bonding": 3, "is_polar": false, "nearest_neighbours_Å": {"Ti–Fe": 2.61, "Ta–Fe": 2.62}, "neighbours": {"Ti": "8 Fe at 2.61 Å, 2 Ta at 3.02 Å and 4 Ti at 3.02 Å", "Ta": "8 Fe at 2.62 Å, 2 Ti at 3.02 Å and 4 Ta at 3.02 Å", "Fe": "4 Ti at 2.61 Å, 4 Ta at 2.62 Å and 6 Fe (1 at 3.00, 4 at 3.02 and 1 at 3.04 Å)"}, "lowest_mixture_of_other_formulas": [{"formula": "TiFe2", "space_group": "Fd-3m", "share_of_atoms": 0.75, "formation_energy_eV_per_atom": -0.218, "structure_is_by_analogy": true}, {"formula": "Ta", "space_group": "P-42_1m", "share_of_atoms": 0.25, "formation_energy_eV_per_atom": -0.01, "lies_below_the_elements_reference": true, "structure_is_from": "the Materials Project"}], "energy_above_that_mixture_meV_per_atom": 35}, "structure": {"cell": {"a": 3.021, "c": 6.039}, "sites": [["Ti", "1a", 0, 0, 0], ["Ta", "1b", 0, 0, 0.5], ["Fe", "2h", 0.5, 0.5, 0.2483]], "relaxed_in": "r²SCAN", "before_relaxation": {"source": "a calculated one from the Alexandria database", "space_group": "P4/mmm", "cell": {"a": 3.015, "c": 6.021}, "sites": [["Ti", "1a", 0, 0, 0], ["Ta", "1b", 0, 0, 0.5], ["Fe", "2h", 0.5, 0.5, 0.2455]]}}, "notes_on_the_results": {"notes": ["Another structure of this formula, one from the Materials Project in space group Fm-3m, lies 6 meV per atom below the crystal. That structure has a formation energy of −0.137 eV per atom and 13.8 Å³ per atom, and is listed with 4 atoms in its primitive cell. On its own mesh of k-points, that structure's gap is zero in r²SCAN.", "The TiFe₂ in the mixture lies 7 meV per atom below a measured form, which is in space group P6_3/mmc (COD 1539904)."]}, "run_times": {"relaxation_and_ground_state": ["The learned potential PET-OMat, first guess at the structure, which DFT may not use (4 atoms): 8 s on 4 vCPUs (Intel Xeon).", "r²SCAN single point, 3 runs (4 atoms, spin-polarised): from 12 s (192 k-points) to 25 s (512 k-points, light settings) on 4 vCPUs (Intel Xeon), summing to 60 s.", "r²SCAN relaxation, 3 runs (4 atoms, spin-polarised): from 25 s to 29 s (both of those: 648 k-points, 6 steps) on 4 vCPUs (Intel Xeon), summing to 82 s.", "r²SCAN relaxation, 7 runs (spin-polarised): from 8 s (8 atoms, 324 k-points, 5 steps) to 45 s (4 atoms, 3,888 k-points, 5 steps) on 16 vCPUs (Intel Xeon), summing to 2.4 min.", "r²SCAN single point, 19 runs (light settings): from 5 s (4 atoms, 512 k-points) to 33 s (8 atoms, 256 k-points, spin-polarised) on 4 vCPUs (Intel Xeon), summing to 5.3 min.", "r²SCAN single point, 2 runs (8 atoms, 1,944 k-points, spin-polarised): 38 to 50 s each on 16 vCPUs (Intel Xeon).", "r²SCAN single point with band energies (4 atoms, 3,888 k-points, bands at 337 k-points, spin-polarised): 9 s on 16 vCPUs (AMD EPYC).", "r²SCAN single point with density of states (4 atoms, 2,744 k-points, spin-polarised): 25 s on 4 vCPUs (Intel Xeon).", "r²SCAN+SOC single point with density of states (4 atoms, 2,744 k-points): 31 s on 16 vCPUs (Intel Xeon).", "Together these used 1.8 vCPU-hours."]}}